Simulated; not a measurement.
{"formula": "Fr2YbAgCl6", "space_group": "Fm-3m", "property": "magnetic ordering temperature, exchange couplings and magnons", "method": {"name": "r²SCAN+rVV10 fit to collinear orders' energies, with a classical Monte Carlo", "program": "The DFT code and UppASD 6.0.2", "known_error": "Our tests had too few crystals with such spins to give its error."}, "notes": ["These values belong to the calculated collinear order, which may well not be the real one, and another order would have others.", "The couplings are from the energies of collinear orders, with the relaxed crystal held. 8 runs were made, in cells of up to 40 atoms. The k-meshes have 16 to 36 points. The order's distortion, which is averaged out of the structure, is left out of these runs too. It lowers the calculated order, so the model can understate that order's stability and its ordering temperature.", "The Curie–Weiss temperature is much rougher than an ordering temperature, and can have the wrong sign where couplings compete.", "With the same couplings, quantum spins S would have mean-field and Curie–Weiss temperatures (S + 1)/S times as large as these classical ones.", "The remaining notes are on the crystal's structure and ground state.", "Nearly all the compounds of Fr from which the hull is built are copies of like elements' compounds, so a missing competing phase is likelier than usual.", "r²SCAN binds trivalent Yb too weakly, by about 0.6 eV for each Yb atom beyond its usual error, and divalent YbCl₂ by 0.4, in our tests against measurement. It also puts Yb's filled 4f levels too high, which narrows the gap of a compound of divalent Yb or closes it.", "Beside the open 4f shell of trivalent Ce, Eu or Yb, the gap in r²SCAN+rVV10 usually opens at the 4f levels, and was 4 to 8 times too narrow in our tests on five oxides.", "r²SCAN+rVV10 can choose the wrong magnetic order, or give one to a crystal that really has none."], "caution": "Some of these results are doubtful; see the notes after them.", "structure": {"cell": {"a": 10.584}, "sites": [["Fr", "8c", 0.25, 0.25, 0.25], ["Ag", "4a", 0, 0, 0], ["Yb", "4b", 0.5, 0.5, 0.5], ["Cl", "24e", 0.2546, 0, 0]], "relaxed_in": "r²SCAN+rVV10", "starting_structure": "a guess, made by putting other elements into another crystal's structure, with its cell estimated from like compounds, by learned potentials and a fit to DFT's volumes"}, "values": {"neel_temperature_K": null}, "ground_state": {"method": "r²SCAN+rVV10", "program": "dft", "energy_above_hull_meV_per_atom": 0, "magnetic_order": "antiferromagnetic"}, "notes_on_the_results": {"notes": ["The fit is too poor for any of the figures below to be given as a value. Such a misfit comes from couplings of more than two spins, from orbitals that are filled differently in different orders, or from longer couplings than could be fitted.", "They are fitted to E = −Σ J e·e over pairs of unit vectors, so a positive J favours parallel spins. There is 1 coupling, out to 7.5 Å, which takes in those of longer bonds. The fit misses the energies by 57 meV per spin, where those energies span 160 meV per spin. The spins are Yb 1.0 μB, by the orders' net moments. Spin–orbit coupling is left out, and the functional describes the f moments of Yb badly, so what follows may be far from the truth.", "The chief couplings in meV, each with the first atom's number of such neighbours and how their spins lie: Yb–Yb +5.67 (12 at 7.48 Å, half opposed).", "All of one atom's couplings add up to: Yb 0.00 meV. In such a sum each counts as positive where it favours this order. In the model, parallel spins lie 34 meV per spin below this order, with the structure held.", "Cooled in UppASD, the model ends in another collinear order, 34 meV per spin below this order. In that state the Yb–Yb pairs at 7.48 Å that are opposed in this order have a mean cosine of +1.00. The gain is under twice what the fit misses its own energies by, so it doesn't show which state is really lower.", "In a classical Monte Carlo (UppASD) the cooled state orders at 208 K, against 263 K in mean field. That state isn't the collinear order that was calculated. The Curie–Weiss temperature is +263 K for these classical spins.", "The remaining notes are on the crystal's structure and ground state.", "In its magnetic order, a distortion strains the crystal by up to 0.3% and shifts atoms by up to 0.02 Å, which is averaged out in the structure that is given."]}, "run_times": {"this_property": ["r²SCAN+rVV10 single point, 8 runs (spin-polarised): from 48 s (20 atoms, 36 k-points) to 7.9 min (40 atoms, 16 k-points) on 16 vCPUs (Intel Xeon), summing to 24 min.", "UppASD, classical Heisenberg Monte Carlo temperature scan with the model's ground state (2 spins and 12 couplings per cell, supercells of some thousands of spins): 23 s on 16 vCPUs (Intel Xeon).", "Together these used 6.4 vCPU-hours."]}}